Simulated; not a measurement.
{"formula": "C9H12O3S", "space_group": "P2_1", "property": "Bader charges", "method": {"name": "r²SCAN+rVV10, with Bader's analysis of the density", "program": "our DFT code", "known_error": "In our tests on over 100 crystals, our DFT code's and VASP's mean charges of an element differed by 0.01 e in the median, and by about 0.3 e at most, in perchlorates, where our DFT code's match a calculation with all the electrons."}, "notes": ["Sites are numbered by element in the order of the structure's list, and are given only where an element's atoms differ by 0.05 e or more.", "A Bader charge is not an oxidation state: in a salt it's usually smaller, and in an alloy it also counts how the atoms share the space.", "Our own script averages the atoms' charges, and gives any maximum of the density on a bond between two like atoms of a non-metal or metalloid to those atoms.", "The remaining notes are on the crystal's structure and ground state.", "In a crystal of molecules, the gap in r²SCAN+rVV10 was typically 35 to 45% narrower than by G₀W₀ in our tests."], "values": {"mean_charges_e": {"C": 0.24, "H": 0.1, "O": -1.19, "S": 0.22}, "charges_of_unlike_sites_e": {"C1": 0.6, "C2": -0.03, "C3": -0.02, "C4": -0.23, "C5": 1.67, "C6": -0.24, "C7": 0.0, "C8": 0.41, "C9": -0.01, "H1": 0.08, "H2": 0.07, "H3": 0.09, "H4": 0.63, "H5": 0.04, "H6": 0.04, "H7": 0.05, "H8": 0.02, "H9": 0.08, "H10": 0.03, "H11": 0.01, "H12": 0.05, "O1": -1.16, "O2": -1.25, "O3": -1.16}, "mean_basin_volumes_Å3": {"C": 9.2, "H": 6.1, "O": 15.3, "S": 25.3}}, "structure": {"cell": {"a": 7.532, "b": 5.346, "c": 11.375, "beta": 91.19}, "sites": [["C", "2a", 0.0237, -0.006, 0.1464], ["C", "2a", 0.0309, 0.122, 0.7144], ["C", "2a", 0.0504, 0.5, 0.3833], ["C", "2a", 0.0569, 0.8342, 0.2527], ["C", "2a", 0.174, 0.4867, 0.8861], ["C", "2a", 0.2005, 0.6182, 0.4248], ["C", "2a", 0.3175, 0.5441, 0.526], ["C", "2a", 0.4519, 0.6882, 0.8722], ["C", "2a", 0.4711, 0.4051, 0.1936], ["H", "2a", 0.0023, 0.329, 0.4224], ["H", "2a", 0.0582, 0.1892, 0.1655], ["H", "2a", 0.1477, 0.0521, 0.7606], ["H", "2a", 0.1509, 0.0481, 0.003], ["H", "2a", 0.2824, 0.3559, 0.5546], ["H", "2a", 0.3025, 0.6685, 0.6016], ["H", "2a", 0.3329, 0.4327, 0.1658], ["H", "2a", 0.4577, 0.546, 0.5031], ["H", "2a", 0.4564, 0.717, 0.967], ["H", "2a", 0.4572, 0.0773, 0.8255], ["H", "2a", 0.475, 0.3727, 0.2883], ["H", "2a", 0.4823, 0.0117, 0.1475], ["O", "2a", 0.124, 0.9025, 0.0519], ["O", "2a", 0.2417, 0.3287, 0.9496], ["O", "2a", 0.2648, 0.6686, 0.8363], ["S", "2a", 0.24, 0.8836, 0.3435]], "relaxed_in": "r²SCAN+rVV10", "starting_structure": "a measured one from the Crystallography Open Database"}, "ground_state": {"method": "r²SCAN+rVV10", "program": "our DFT code", "energy_above_hull_meV_per_atom": 171, "magnetic_order": "none"}, "run_times": {"this_property": ["Our DFT code, r²SCAN+rVV10 single point with Bader charges (50 atoms, 105 k-points): 33 s on 16 vCPUs (AMD EPYC)."]}}